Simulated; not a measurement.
{"formula": "Al3AsTe3", "space_group": "Cm", "property": "spin–orbit splittings at the band edges", "method": {"name": "r²SCAN with spin–orbit coupling", "program": "dft", "known_error": "In our tests on 11 semiconductors with no atom heavier than tellurium, r²SCAN's split-off energies were typically 5% under the measured ones (in Carrier and Wei, arXiv:cond-mat/0403409), while its gaps are usually too narrow, and its spin splittings have had only one test against measurement (Sakano et al., arXiv:1205.3005)."}, "notes": ["The bands, and so the gap, were made self-consistent with spin–orbit coupling, with no atom moved.", "Coordinates of k are in the reciprocal axes of the conventional cell.", "The remaining notes are on the crystal's structure and ground state.", "Without spin–orbit coupling, a narrow gap in r²SCAN+rVV10 of a compound of Sb, Te, Hg or Tl can be too wide as well as too narrow."], "values": {"r²SCAN_gap_without_the_coupling_eV": 0.88, "r²SCAN_gap_with_the_coupling_eV": 0.83, "valence_top_at": "Γ", "conduction_bottom_at": "near k = (0.51, 0.48, −0.52)", "valence_spin_splitting_meV": 0, "valence_spin_splitting_coefficient_α_eV_Å": 0.08, "conduction_spin_splitting_meV": 8, "conduction_spin_splitting_coefficient_α_eV_Å": 0.29}, "structure": {"cell": {"a": 13.712, "b": 4.106, "c": 7.215, "beta": 99.01}, "sites": [["Al", "2a", 0, 0, 0], ["Al", "2a", 0.2459, 0, 0.7811], ["Al", "2a", 0.4973, 0, 0.5325], ["As", "2a", 0.4299, 0, 0.8302], ["Te", "2a", 0.1869, 0, 0.0964], ["Te", "2a", 0.6904, 0, 0.554], ["Te", "2a", 0.9228, 0, 0.3243]], "relaxed_in": "r²SCAN+rVV10", "starting_structure": "a guess, made by putting other elements into a known structure and scaling its cell"}, "ground_state": {"method": "r²SCAN+rVV10", "program": "dft", "energy_above_hull_meV_per_atom": 23, "magnetic_order": "none"}, "notes_on_the_results": {"notes": ["Without the coupling, neither edge is a threefold level that lies clear of the other bands, so no split-off energy is given.", "Spins at the valence edge: the band's two branches lie within 1 meV of each other. Near Γ they part by 2αk, with a linear coefficient α of 0.08 eV Å along [0 1 0], under 0.05 roughly along [1 0 −1], and next to nothing at right angles to both. The spins mix Rashba's pattern with Dresselhaus's. Their component along any one axis makes up at most 89% of their squared length, with each direction of k weighted by its splitting squared. Rashba's pattern makes up 22% of the spins' squared length, with the same weights.", "Spins at the conduction edge: the band's two branches lie 8.0 meV apart. The edge lies 0.028 Å⁻¹ from the zone-boundary point k = (0.5, 0.5, −0.5), where time reversal makes them meet, and 2.3 meV lower than the band there. Near that point they part by 2αk, with a linear coefficient α of 0.29 eV Å roughly along [0 2 −3], 0.14 roughly along [0 3 1], and next to nothing at right angles to both. The edge's offset is partly in a direction with less splitting, and parts the levels only as 0.015 Å⁻¹ would at the largest α. The spins mix Rashba's pattern with Dresselhaus's. Their component along any one axis makes up at most 80% of their squared length, with each direction of k weighted by its splitting squared. The points that are equivalent to it, or nearly, have other axes, and over them all the share is 52%. Rashba's pattern makes up 82% of the spins' squared length, with the same weights.", "The remaining notes are on the crystal's structure and ground state.", "Another structure of this formula, one built by analogy in space group Pmn2_1, lies 7 meV per atom below the crystal."]}, "run_times": {"this_property": ["r²SCAN single point, 2 runs (7 atoms): 8 s (48 k-points) and 17 s (200 k-points) on 4 vCPUs (AMD EPYC).", "r²SCAN single point with band energies (7 atoms, 128 k-points, bands at 193 k-points): 15 s on 16 vCPUs (AMD EPYC).", "r²SCAN single point with band energies (7 atoms, 128 k-points, bands at 43 k-points): 19 s on 4 vCPUs (AMD EPYC).", "r²SCAN+SOC single point with band energies (7 atoms, 80 k-points, with a search for the band edges over many further k-points): 29 s on 16 vCPUs (AMD EPYC).", "Together these used 15 vCPU-minutes."]}}